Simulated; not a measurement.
{"formula": "MgPtAl", "space_group": "P-62m", "property": "optical response and colour of a metal", "method": {"name": "r²SCAN", "program": "dft", "known_error": "In our tests on 21 metals, its reflectance near 633 nm missed the measured one by 4 percentage points in the median, but by 19 to 28 in copper, TiN and AuAl₂, and in an earlier test by 38 in VN."}, "notes": ["The spectrum is that of independent particles, without local fields or spin–orbit coupling. The free electrons' damping isn't calculated, but taken as 0.1 eV. The transitions between bands are smeared by 0.1 eV, and their lifetimes, which would smooth peaks and dips, are left out.", "A reflectance is a flat surface's at normal incidence, and the colour is that of its mirror reflection in daylight. They and ε are means over polarisations. The film is free-standing and has that mean ε, and the sunlight is AM1.5G. The sphere is far smaller than the wavelength, and a value for a range is a mean over photon energy.", "The lowest plasmon is taken as the first energy at which ε₁ rises through zero with an ε₂ under 2, or under 5 if that zero is sharp. The strongest peak of energy loss can lie far higher."], "caution": "The crystal's structure or ground state is in some doubt; see the notes after the results.", "structure": {"cell": {"a": 6.543, "c": 4.068}, "sites": [["Mg", "3f", 0.4171, 0, 0], ["Pt", "1a", 0, 0, 0], ["Pt", "2d", "1/3", "2/3", 0.5], ["Al", "3g", 0.7523, 0, 0.5]], "relaxed_in": "r²SCAN", "starting_structure": "a calculated one from the Alexandria database"}, "values": {"unscreened_plasma_energy_of_free_electrons_eV": 5.61, "polarisation_of_plasmon_and_onset": "none, as they are those of the mean ε", "lowest_plasmon_eV": 7.44, "interband_onset_eV": null, "reflectance_percent": {"450 nm": 69, "550 nm": 72, "633 nm": 71, "650 nm": 70}, "permittivity_at_633_nm": {"ε1": -15, "ε2": 22}, "interband_ε2": {"0.5 eV": 102, "0.75 eV": 72, "1 eV": 39, "1.25 eV": 40, "1.5 eV": 30, "2 eV": 21, "3 eV": 6.7, "5 eV": 5.6}, "plasmonic_quality_−ε1/ε2_at_633_nm": 0.69, "colour_CIELAB": {"L*": 88, "a*": -2, "b*": 2, "C*": 3}, "sunlight_absorbed_by_an_opaque_piece_percent": 27, "daylight_through_a_10_nm_film_percent": 22, "width_of_hyperbolic_range_eV": 0.0, "absorption_of_a_small_sphere_in_water_um2_per_um3": {"400 to 700 nm": 17, "700 to 1350 nm": 3.3}, "mean_interband_ε2_from_800_to_2500_nm": 52}, "ground_state": {"method": "r²SCAN", "program": "dft", "energy_above_hull_meV_per_atom": 29, "magnetic_order": "none"}, "notes_on_the_results": {"notes": ["With the transitions between bands, the lowest plasmon lies at 7.44 eV, where the mean ε₁ rises through zero and ε₂, with the free electrons' part, is 2.2. With such a loss a zero counts only if its width is under a fifth of its energy, and this one's width is 1.48 eV. By axis, the lowest plasmons are: 7.43 eV across c and none under 8 eV (a zero at 3.92 eV is too damped) along c.", "The mean ε₂ of the transitions between bands is already over 1 at 0.3 eV, the lowest energy that is looked at, so no onset is given. A clear window, in which it stays under 1 just above the plasmon, is looked for only where the plasmon lies under 5 eV.", "The absorption of a small sphere of it in water has no strong, clear peak between 0.5 and 5 eV, but rises to 88 μm² per μm³ by 5 eV. The sphere's plasmon needs ε₁ near −3.5 and a small ε₂.", "From 3.93 eV to 4.25 eV, ε₁ is negative for one polarisation and positive for another, and that is the widest of several such stretches. But to count as hyperbolic it has to be larger in size than ε₂ in both, and no such range is 0.05 eV wide. Within that stretch it comes nearest at 4.04 eV, where ε is −3.3 + 5.6i across c and 0.57 + 6.3i along c.", "The remaining notes are on the crystal's structure and ground state.", "The crystal lies 29 meV per atom above another structure of this formula, one built by analogy with a form of CaPtAl, in space group Pnma."]}, "run_times": {"this_property": ["r²SCAN single point with independent-particle optics (9 atoms, 539 k-points, 110 bands, k·p interpolation between the k-points): 60 s on 4 vCPUs (Intel Xeon)."]}}